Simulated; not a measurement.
{"formula": "BaSe", "space_group": "Fm-3m", "property": "point defect", "of": {"defect": "K on Ba's site"}, "method": {"name": "DD-RSH-CAM supercell at one k-point, with the atoms held where r²SCAN+rVV10 left them after a search in PBEsol, and corrected for its size", "program": "VASP 6.6.1, with our DFT code for the band gap and the permittivities, and pydefect 0.10.1 for the correction", "known_error": "Four deep acceptors' levels were 0.4 to 1.2 eV deeper than measured."}, "notes": ["Charges from +1 to −1 were calculated, in a supercell of 54 atoms whose images lie 14.0 Å apart. There, at one mean-value k-point, away from Γ, VASP relaxed ten defect structures with PBEsol, and then, with r²SCAN+rVV10, the best at each charge that the defect held. A relaxation stops, often at its first step in the second functional, once it is predicted to gain under 4 meV more in the first or 8 meV in the second, and that gain is counted. One that runs out of steps may have up to 50 meV left. The size correction (after Kumagai and Oba) uses a static permittivity of 11.9.", "This K has no valence electron left to give once the defect's charge is −1, so at +1 the further holes are on the host's atoms. Only the nearest neighbours are listed, so longer bonds may be left out.", "The remaining notes are on the crystal's structure and ground state.", "The gap in r²SCAN+rVV10 is typically 20 to 30% too narrow, by our tests."], "caution": "Some of these results are doubtful; see the notes after them.", "structure": {"cell": {"a": 6.609}, "sites": [["Ba", "4a", 0, 0, 0], ["Se", "4b", 0.5, 0.5, 0.5]], "relaxed_in": "r²SCAN+rVV10", "starting_structure": "a measured one from the Crystallography Open Database"}, "values": {"host_band_gap_eV": 3.43, "stable_charges": [1, -1], "further_charges_may_be_stable": true, "transition_levels": [{"charges": "+1/-1", "above_valence_band_eV": 0.44, "below_conduction_band_eV": 2.99}]}, "ground_state": {"method": "r²SCAN+rVV10", "program": "our DFT code", "energy_above_hull_meV_per_atom": 0, "magnetic_order": "none"}, "notes_on_the_results": {"notes": ["VASP then ran DD-RSH-CAM on three of the defect's structures and on the perfect cell, with the atoms held. Those are the states that were stable in r²SCAN or might become so, and the hybrid hasn't tested any other charge. The valence-band top is the perfect cell's highest level, moved by r²SCAN's step from its k-point to the true top, and the gap of 3.4 eV is DD-RSH-CAM's by our DFT code. DD-RSH-CAM's share of exact exchange falls from 100% at short range to 21% at long range, which is the inverse of the crystal's electronic permittivity, and is half way between at 0.4 Å.", "As the Fermi level rises through the gap, the defect's charge goes from +1 to −1. (+1/−1) lies 0.44 eV above the valence-band top and 2.99 eV below the conduction-band bottom. It takes more than one electron at once (negative U), and there the charge 0 lies 0.12 eV higher.", "Counting from the valence-band top, the study from r²SCAN+rVV10's energies, in HSE06's gap of 2.8 eV, has (0/−1) at 0.36 eV. That puts (0/−1) 2.45 eV below HSE06's conduction-band bottom. That study's energy at a charge of 0 isn't plain r²SCAN's, whose self-interaction tends to spread a carrier. The trapped hole's energy is taken from its orbital, as calculated in the same structure without that carrier.", "At a charge of −1, it has 6 Se at 3.39 Å, where Ba had 6 Se at 3.30 Å. At a charge of +1, it has 6 Se at 3.09 to 3.41 Å, where Ba had 6 Se at 3.30 Å, and lies 0.6 Å off the site, and 2 Se atoms have moved 1.1 Å towards the defect's site, and two Se have formed a bond of 2.44 Å.", "With self-interaction taken out, the study in r²SCAN traps a hole 0.36 eV from the valence-band top, at a charge of 0. Methods can differ by half an eV or more on such a carrier, even on one structure.", "No starting structure put a second hole into the first one's distortion, so a state with two may lie lower than any here, which would deepen its level or add one."]}, "run_times": {"this_property": ["Our DFT code, r²SCAN DFPT permittivity and Born charges with their ground state (2 atoms, 6×6×6 k-mesh, further k-points of its own for the field's response): 9 s on 4 vCPUs (AMD EPYC).", "Our DFT code, RPA@r²SCAN dielectric matrix at one q-point with its ground state (2 atoms, 2×2×2 k-mesh, 648 empty bands, 150 eV screening cutoff): 5 s on 4 vCPUs (AMD EPYC).", "Our DFT code, DD-RSH-CAM single point (2 atoms, 5×5×5 k-mesh): 7 s on 16 vCPUs (AMD EPYC).", "Our DFT code, DD-RSH-CAM's screened stand-in single point with band energies (2 atoms, 5×5×5 k-mesh, bands at 2 k-points): 15 s on 16 vCPUs (AMD EPYC).", "Our DFT code, r²SCAN single point, 2 runs (2 atoms): 5 s (5×5×5 k-mesh) and 5 s (8×8×8 k-mesh) on 4 vCPUs (AMD EPYC).", "Our DFT code, r²SCAN single point with band energies, 4 runs (2 atoms): from 4 s (5×5×5 k-mesh, bands at 11 k-points) to 6 s (5×5×5 k-mesh, bands at 47 k-points) on 4 vCPUs (AMD EPYC), summing to 20 s.", "Our DFT code, HSE06 single point with band energies (2 atoms, 5×5×5 k-mesh, bands at 2 k-points): 10 s on 16 vCPUs (AMD EPYC).", "Our DFT code, r²SCAN DFPT Γ-point phonons, permittivity and Born charges with their ground state (2 atoms, 6×6×6 k-mesh, further k-points of its own for the field's response): 13 s on 4 vCPUs (AMD EPYC).", "pydefect, finite-size charge corrections, 14 runs: 2 to 3 s each on 4 vCPUs (AMD EPYC), summing to 36 s.", "Its runs, timed or not, include those on the perfect crystal, and the semilocal search for the defect's structures."]}}